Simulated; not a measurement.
{"what": "Modifying a surface, as before an etch: added H, on bare Si(100), with buckled dimers (p(2×2))", "coverage": "4 H atoms in the cell, which is 3.4 per nm², or 1/2 for each (1×1) cell of the unreconstructed face", "series": "The coverage changes, through 2, 4, 6, 8, 10, 12 and 16 in the cell.", "method": "Plane-wave PAW DFT in our DFT code, with a smooth cutoff centred on 570 eV, a Γ-centred 3×3 mesh, a dipole correction, and Gaussian smearing of 0.02 eV, extrapolated to zero. Slabs and gases were relaxed in r²SCAN+rVV10. RPBE, rev-vdW-DF2 and HSE06 are single points on the r²SCAN+rVV10 structures and lattice, and of those only rev-vdW-DF2 has dispersion. The cell keeps the untreated lattice, so a modified layer can be strained. Energies have no zero-point, thermal or spin–orbit terms, and none is a barrier. Each slab's energy had a search for lower electronic states, spin-polarised ones included (a lighter one in HSE06). Each gas is the lowest of a few shapes, in each functional's own lowest spin, which needn't be the measured ground state.", "starting_surface": "H₁₆Si₅₆, over 118.2 Å². The slab was cut from the bulk crystal, with 7 atomic layers and an H-capped back. The lowest 2 layers and their H are held. The p(2×2) buckling stands in for the real face's closely related c(4×2).", "search": "Basin hopping with short anneals, on the learned potentials PET-MAD-XS and PET-MAD-S (1.6), which have no spin, tried 5,730 structures, with the added atoms on the surface, in its bonds and beneath it. The lowest structures on like materials and with other added elements were also tried here, first on a learned potential. The surface's own atoms could move, but none was added or lost. A structure didn't count if a molecule had come off (but for a hydride that hydrogen bonds hold), if two like added atoms had bonded, if one lay among the held atoms, or if it stood over 6 Å above the starting top. DFT calculated 5 of them and relaxed 3, with PET-MAD-S choosing the optimiser's steps. The lowest in this cell needn't be the real surface's form, nor one that it can reach.", "known_errors": "This kind's check against measurements passed for structures, and missed for energies and levels. In r²SCAN+rVV10, 25 bond lengths of adatoms on metals, Si and Ge were off by a mean 1.3% (0.03 Å), and the commonest site was right in all 30 layers, though for I on Ni(100) the lowest structure was a rebuilt one, and not the measured overlayer. It overbound H, O, Cl and I on metals by a mean 12% of the bond to the free atom (0.41 eV in 14 cases, against a mark of 8%), and by 28% in the four with a halogen. On those 14, rev-vdW-DF2 erred by 12% and RPBE by 5%. They take the lowest calculated coverage, which can be below the measured one. In r²SCAN+rVV10, eight changes of a work function, ionisation energy or electron affinity were off by a mean 38% (0.51 eV, against a mark of 25%), and 11 of 12 measured signs were right. The largest error was 87% (2.6 eV), for O on diamond, where the search found a rebuilt layer that the real surface needn't have. No binding energy was checked on a semiconductor. Against nine measured enthalpies of reactions among main-group gases, the bare electronic energies were off by a mean 2% (0.16 eV) in r²SCAN+rVV10, 8% in RPBE, 5% in rev-vdW-DF2 and 2% in HSE06. Against four of tungsten's fluorides, which also lack spin–orbit coupling, r²SCAN+rVV10 overbound by a mean 7% (0.9 eV). Removal energies haven't been checked against measurements, and aren't etch rates. They can jump by several eV between coverages, with how well the hole heals. Of about 1,600 whose remaining atoms another calculation also reached, a fifth were over 10% lower with the rest in its lowest known form. RPBE's removal energies can be far below the others'. In one test each on Si, TiN and HfO₂, relaxing the slabs in RPBE at its own volume raised them by 1, 5 and 19% (up to 0.65 eV), which closed under a fifth of that difference. A second search, twice as hard and from another seed, ended over 0.05 eV a cell above or below the first in 3 of 78 plain overlayers, and in 33 of 76 rebuilt layers. Those 33 differed by a median 3% of the mean reaction energy (0.04 eV), and four by over 10%. On the same structures and one k-point, VASP differed from our DFT code by a mean 0.7% in both 173 reaction energies (0.01 eV) and 100 removal energies (0.03 eV).", "lowest_structure_in_r²SCAN+rVV10": "The added atoms lie on the surface, and break none of its back bonds.", "reaction_energies_eV (negative is downhill)": [{"reaction": "1/2 H₂(g) → H(surface)", "mean_from_the_starting_surface": {"r²SCAN+rVV10": -1.06, "RPBE": -0.86, "rev-vdW-DF2": -0.93, "HSE06": -1.07}, "methods_on_its_sign": "they agree", "mean_from_2_to_4_in_the_cell": {"r²SCAN+rVV10": -1.08, "RPBE": -0.88, "rev-vdW-DF2": -0.94, "HSE06": -1.09}}, {"reaction": "H(g) → H(surface)", "mean_from_the_starting_surface": {"r²SCAN+rVV10": -3.4, "RPBE": -3.15, "rev-vdW-DF2": -3.36, "HSE06": -3.34}, "methods_on_its_sign": "they agree"}], "taking_off_an_atom": {"about": "The energy to take one atom of the surface into the gas, alone or with ligands from within 5 Å. PET-MAD-S ranked up to 12 unlike atoms that have enough within that reach, mostly with only their own and the nearest others, and DFT relaxed what the easiest of those left behind. That had no further search, so each value is an upper bound on its reaction's energy in this cell. A lone atom was taken from a modified site. Bonds and moves are net changes, since a like atom can drop into the hole. Only these products were tried.", "from_this_surface": [{"leaves_as": "SiH(g)", "its_unpaired_electrons_in_r²SCAN+rVV10": 1, "energy_eV": {"r²SCAN+rVV10": 6.56, "RPBE": 5.72, "rev-vdW-DF2": 6.1, "HSE06": 6.5}, "methods_on_the_sign": "they agree", "bonds_cut": {"Si–Si": 3, "Si–H": 1}, "its_ligands": "It had none of its 1 ligand, and took 1 from other atoms.", "atoms_tried": 9, "largest_move_of_the_rest_Å": 0.48}, {"leaves_as": "SiH₂(g)", "its_unpaired_electrons_in_r²SCAN+rVV10": 0, "energy_eV": {"r²SCAN+rVV10": 6.58, "RPBE": 5.54, "rev-vdW-DF2": 5.88, "HSE06": 6.48}, "methods_on_the_sign": "they agree", "bonds_cut": {"Si–Si": 3, "Si–H": 1}, "its_ligands": "It had 1 of its 2 ligands, and took 1 from other atoms.", "atoms_tried": 9, "largest_move_of_the_rest_Å": 0.93}, {"leaves_as": "SiH₄(g)", "its_unpaired_electrons_in_r²SCAN+rVV10": 0, "energy_eV": {"r²SCAN+rVV10": 5.82, "RPBE": 4.79, "rev-vdW-DF2": 5.16, "HSE06": 5.88}, "methods_on_the_sign": "they agree", "bonds_cut": {"Si–Si": 3, "Si–H": 3}, "its_ligands": "It had 1 of its 4 ligands, and took 3 from other atoms.", "atoms_tried": 1, "largest_move_of_the_rest_Å": 0.92}], "from_the_starting_surface": [{"leaves_as": "Si(g)", "its_unpaired_electrons_in_r²SCAN+rVV10": 2, "energy_eV": {"r²SCAN+rVV10": 6.2, "RPBE": 5.56, "rev-vdW-DF2": 5.83, "HSE06": 6.2}, "methods_on_the_sign": "they agree", "bonds_cut": {"Si–Si": 3}, "atoms_tried": 4, "largest_move_of_the_rest_Å": 0.83}]}, "the_modified_layer": {"about": "All in r²SCAN+rVV10, as means over each group. For the surface's own atoms, two numbers are the values before and after the modification. Bonds are judged by distance. A back bond joins two of the starting surface's atoms, other than H and terminal groups, and counts as broken once it's 25% longer or another atom has gone into it. ICOHP (more negative for a stronger covalent bond, and not a bond energy) and the bond order ICOBI come from our DFT code's own, still provisional projection, and compare only between bonds of the same elements. Bader's charges are left out where their basins are in doubt. Löwdin's depend on the projection, and show only trends.", "added_atoms": [{"atoms": "4 H, bonded to 1 Si", "height_over_those_Å": 1.39, "Bader_charge_e": -0.67, "Löwdin_charge_e": -0.04, "H–Si": {"length_Å": 1.492, "ICOHP_eV": -6.1, "ICOBI": 0.94}}], "lowest_and_highest_added_atom_over_the_starting_top_Å": [1.12, 1.13], "mean_distance_to_the_nearest_like_added_atom_Å": {"H": 3.48}, "the_surface's_atoms": [{"atoms": "4 Si, bonded to 1 H of the added atoms", "rise_Å": 0.09, "Bader_charge_e": [-0.01, 0.7], "change_of_Löwdin_charge_e": 0.1, "back_bonds_an_atom": {"before": 3.0, "kept": 3.0}, "kept_back_bonds": {"to": "Si", "length_Å": [2.352, 2.374], "ICOHP_eV": [-5.59, -5.33], "ICOBI": [1.001, 0.929]}}], "broken_back_bonds_in_the_cell": 0}, "levels_eV": {"about": "The edges are the highest filled and lowest empty levels on the mesh, from the vacuum over the top face. The whole slab's are often states of its untreated back. They are a thin slab's, which may be surface states, and aren't the bulk's ionisation energy or electron affinity.", "edges": {"r²SCAN+rVV10": {"before": {"whole_slab": [-5.34, -4.99]}, "after": {"whole_slab": [-5.16, -4.43]}}, "HSE06": {"before": {"whole_slab": [-5.5, -4.79]}, "after": {"whole_slab": [-5.33, -4.24]}}}, "rise_of_the_vacuum_level_over_the_held_atoms'_potential": {"r²SCAN+rVV10": -0.21, "RPBE": -0.16, "rev-vdW-DF2": -0.16, "HSE06": -0.2}}, "other_structures": {"others_that_r²SCAN+rVV10_relaxed_to_within_0.01_to_0.2_eV_a_cell": 1, "some_with_other_sites_or_bonds (which needn't be the next lowest)": [{"r²SCAN+rVV10_energy_above_this_one_eV_a_cell": 1.54, "added_atoms": "3 H bonded to 1 Si; 1 H bonded to 2 Si, with at least one of those over 0.6 Å above it. Broken bonds of the surface's own: 0."}]}, "structure": {"about": "Relaxed in r²SCAN+rVV10, in Cartesian Å, and without its 48 deepest atoms.", "cell": [[10.872, 0.0, 0.0], [0.0, 10.872, 0.0], [0.0, 0.0, 29.0]], "added": ["H 8.04 5.57 12.35", "H 8.27 10.74 12.35", "H 5.56 8.01 12.34", "H 10.75 8.30 12.34"], "others": ["Si 0.40 2.27 11.20", "Si 5.03 3.17 11.19", "Si 5.97 7.63 10.96", "Si 10.34 8.68 10.95", "Si 7.66 5.92 10.95", "Si 8.65 10.39 10.95", "Si 3.42 4.69 10.50", "Si 2.01 0.75 10.50", "Si 1.35 3.92 9.78", "Si 4.09 1.51 9.78", "Si 6.68 4.13 9.76", "Si 9.63 1.31 9.76", "Si 6.88 9.43 9.73", "Si 9.43 6.87 9.73", "Si 4.18 6.75 9.71", "Si 1.26 9.56 9.71", "Si 8.15 2.72 8.53", "Si 0.00 5.43 8.50", "Si 5.44 0.01 8.50", "Si 2.72 8.15 8.47", "Si 2.72 2.72 8.25", "Si 8.15 8.15 8.23", "Si 5.47 5.42 8.22", "Si 10.84 0.01 8.22"]}, "run_times": ["r²SCAN+rVV10 relaxation of the starting surface in our DFT code, with other functionals' single points (72 atoms): 426 s on 16 vCPUs (AMD EPYC).", "r²SCAN+rVV10 relaxations of a gas in our DFT code, with other functionals' single points, 6 runs (1 to 5 atoms): 29 to 682 s each on 8 vCPUs (AMD EPYC).", "r²SCAN+rVV10 relaxations with the treatment undone, in our DFT code (72 atoms): 265 s on 16 vCPUs (AMD EPYC).", "r²SCAN+rVV10 relaxations of the surfaces that products leave behind, in our DFT code, with other functionals' single points, 3 runs (71 to 74 atoms): 1,084 to 7,885 s each on 16 vCPUs (AMD EPYC, Intel Xeon).", "HSE06 single points in our DFT code, from r²SCAN+rVV10's states, 2 runs (71 to 73 atoms): 52 to 84 s each on one H200.", "basin hopping on the learned potentials PET-MAD-XS and PET-MAD-S (1.6), 2 runs (76 atoms): 597 to 798 s each on 16 vCPUs (AMD EPYC).", "r²SCAN+rVV10 relaxations of a coverage's candidates in our DFT code, with other functionals' single points (76 atoms): 1,261 s on 16 vCPUs (AMD EPYC).", "relaxations with a learned potential, and not DFT, 2 runs (76 atoms): 1 s each on one shared H100.", "HSE06 single points in our DFT code, from r²SCAN+rVV10's states (74 atoms): 42 s on one H100."]}